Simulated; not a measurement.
{"material": "amorphous Fe₆₂Cr₂₀B₁₈", "nominal_atomic_percent": {"B": 18.0, "Cr": 20.0, "Fe": 62.0}, "how_its_cells_were_made": "The learned potential PET-OMat-S 1.0 cooled 4 melts of about 100 atoms (starting temperature 2300 to 2700 K) at 63 to 75 K/ps, with its pressure corrected to DFT's, to 45% of their starting temperature, and then to 300 K in a few ps. VASP, in r²SCAN at one k-point, with collinear spin from a ferromagnetic start, then relaxed each glass's atoms and volume at 0 K. So fast a quench leaves more disorder than a real glass has, and the composition may really crystallise or unmix.", "cell": "Number 1 of 4. One cell's values scatter about the glass's.", "atoms_in_the_cell": {"B": 18, "Cr": 20, "Fe": 62}, "structure": {"method": "A learned potential's quench, relaxed in r²SCAN by VASP.", "cubic_cell_side_angstrom": 10.299, "positions_angstrom": {"B": [[7.58, 5.51, 3.43], [7.8, 10.03, 4.73], [6.51, 2.96, 0.95], [4.74, 5.0, 4.47], [3.02, 6.05, 7.54], [0.12, 8.23, 2.29], [9.02, 8.1, 1.24], [10.18, 7.04, 6.24], [0.89, 0.2, 8.44], [8.91, 8.72, 5.41], [7.0, 6.58, 6.33], [5.09, 9.39, 9.47], [2.1, 6.61, 9.04], [10.06, 2.07, 4.46], [3.82, 0.26, 3.04], [5.86, 8.12, 2.3], [7.61, 3.72, 7.38], [6.69, 2.7, 4.32]], "Cr": [[9.26, 1.35, 8.58], [6.34, 5.15, 0.31], [1.0, 0.91, 0.32], [3.77, 7.93, 8.26], [3.32, 2.92, 9.67], [4.93, 5.76, 6.6], [9.58, 9.44, 9.66], [1.3, 3.38, 3.79], [2.61, 5.55, 0.76], [1.71, 1.17, 3.36], [3.82, 2.56, 3.51], [7.24, 9.53, 1.17], [9.02, 4.04, 4.1], [2.61, 10.15, 7.06], [1.12, 5.35, 7.19], [8.41, 7.83, 7.41], [4.21, 5.63, 9.33], [5.96, 9.74, 3.61], [1.35, 4.61, 9.5], [6.87, 4.64, 5.44]], "Fe": [[4.56, 3.68, 1.18], [6.37, 1.06, 5.51], [5.79, 1.58, 2.34], [7.25, 5.57, 8.27], [7.29, 6.73, 1.83], [3.33, 6.67, 4.54], [8.26, 8.59, 3.29], [5.68, 7.63, 0.09], [1.97, 7.58, 6.45], [8.02, 7.4, 9.83], [10.01, 2.99, 0.13], [6.02, 4.21, 3.05], [3.28, 0.14, 9.41], [0.4, 1.11, 6.36], [7.95, 1.31, 3.39], [2.0, 9.41, 1.87], [9.44, 6.41, 2.62], [3.92, 8.44, 3.17], [0.18, 9.08, 6.9], [8.05, 1.44, 0.65], [3.2, 3.94, 7.52], [4.62, 6.33, 1.98], [1.54, 2.19, 8.22], [9.85, 0.05, 4.39], [4.95, 3.1, 5.66], [0.6, 7.15, 0.46], [5.55, 1.29, 9.94], [7.15, 9.73, 8.92], [1.85, 7.03, 2.64], [5.94, 6.89, 4.14], [4.18, 0.45, 5.06], [0.46, 4.75, 1.88], [1.59, 8.67, 9.02], [8.97, 5.28, 6.56], [9.1, 5.3, 10.28], [6.05, 7.71, 7.97], [9.56, 3.85, 8.24], [8.31, 10.26, 6.8], [2.19, 9.41, 4.71], [2.59, 2.14, 5.76], [0.49, 3.47, 6.03], [5.29, 9.99, 7.46], [3.44, 1.29, 1.27], [3.06, 4.81, 2.99], [2.86, 4.52, 5.36], [9.76, 10.13, 1.94], [8.47, 6.72, 4.84], [5.58, 3.72, 8.34], [4.72, 9.69, 1.25], [3.22, 7.88, 0.42], [4.36, 8.38, 5.85], [4.24, 1.75, 7.59], [0.71, 5.69, 4.63], [6.75, 8.59, 5.71], [8.21, 3.98, 1.77], [10.13, 6.78, 8.52], [1.95, 3.07, 1.44], [6.84, 1.76, 7.79], [7.64, 3.31, 9.54], [0.35, 8.04, 4.38], [9.92, 2.25, 2.33], [8.43, 2.44, 5.95]]}}, "density": {"method": "The volume that VASP's r²SCAN gave after the learned potential's quench.", "known_error": "Against 31 measured amorphous metals it was 3% high on average, and its root-mean-square error in a change was 9%.", "g_per_cm3": 7.14}}